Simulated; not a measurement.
{"formula": "PdSbS", "space_group": "P2_13", "property": "optical response and colour of a metal", "method": {"name": "r²SCAN", "program": "dft", "known_error": "In our tests on 21 metals, its reflectance near 633 nm missed the measured one by 4 percentage points in the median, but by 19 to 28 in copper, TiN and AuAl₂, and in an earlier test by 38 in VN."}, "notes": ["The spectrum is that of independent particles, without local fields or spin–orbit coupling. The free electrons' damping isn't calculated, but taken as 0.1 eV. The transitions between bands are smeared by 0.1 eV, and their lifetimes, which would smooth peaks and dips, are left out.", "A reflectance is a flat surface's at normal incidence, and the colour is that of its mirror reflection in daylight. They and ε are means over polarisations. The film is free-standing and has that mean ε, and the sunlight is AM1.5G. The sphere is far smaller than the wavelength, and a value for a range is a mean over photon energy. The dip is the lowest clear local minimum from 390 to 750 nm, and its place is only rough.", "The lowest plasmon is taken as the first energy at which ε₁ rises through zero with an ε₂ under 2, or under 5 if that zero is sharp. The strongest peak of energy loss can lie far higher. Over 8 eV ε₁ often grazes zero, so the plasmon can be many eV wide, and another zero could have counted. Its energy hasn't been tested against measurement."], "structure": {"cell": {"a": 6.244}, "sites": [["Pd", "4a", 0.0083, 0.0083, 0.0083], ["Sb", "4a", 0.3812, 0.3812, 0.3812], ["S", "4a", 0.6114, 0.6114, 0.6114]], "relaxed_in": "r²SCAN", "starting_structure": "a calculated one from the Materials Project"}, "values": {"unscreened_plasma_energy_of_free_electrons_eV": 2.42, "lowest_plasmon_eV": 18.68, "interband_onset_eV": null, "reflectance_percent": {"450 nm": 41, "550 nm": 38, "633 nm": 48, "650 nm": 49}, "permittivity_at_633_nm": {"ε1": 1.4, "ε2": 15}, "dip_in_reflectance": {"wavelength_nm": 530, "reflectance_percent": 36}, "interband_ε2": {"0.5 eV": 67, "0.75 eV": 41, "1 eV": 15, "1.25 eV": 21, "1.5 eV": 20, "2 eV": 14, "3 eV": 17, "5 eV": 6.8}, "colour_CIELAB": {"L*": 70, "a*": 8, "b*": -1, "C*": 8}, "sunlight_absorbed_by_an_opaque_piece_percent": 51, "daylight_through_a_10_nm_film_percent": 36, "absorption_of_a_small_sphere_in_water_um2_per_um3": {"400 to 700 nm": 14, "700 to 1350 nm": 6.3}, "mean_interband_ε2_from_800_to_2500_nm": 31}, "ground_state": {"method": "r²SCAN", "program": "dft", "energy_above_hull_meV_per_atom": 0, "magnetic_order": "none"}, "notes_on_the_results": {"notes": ["The mean ε₁ first rises through zero at 0.26 eV, but with an ε₂ of 60 that is too damped to count as a plasmon. The lowest zero that is sharp, or has little loss, is the plasmon at 18.68 eV.", "Up to 8 eV, the mean ε₂ of the transitions between bands has local peaks of 74 at 0.6 eV, 21 at 1.6 eV and 17 at 3.3 eV. It is already over 1 at 0.3 eV, the lowest energy that is looked at, so no onset is given. A clear window, in which it stays under 1 just above the plasmon, is looked for only where the plasmon lies under 5 eV.", "Between 0.5 and 5 eV, a small sphere of it in water absorbs with its most prominent peak at 2.23 eV, where its cross-section for each volume is 16 μm² per μm³ and ε is 3.0 + 11i. By 5 eV that cross-section has risen further, to 72. The sphere's plasmon needs ε₁ near −3.5 and a small ε₂."]}, "run_times": {"this_property": ["r²SCAN single point with independent-particle optics (12 atoms, 250 k-points, 90 empty bands): 30 min on 4 vCPUs (Intel Xeon)."]}}